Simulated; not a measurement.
{"formula": "Sm3GaO6", "space_group": "Cmc2_1", "property": "relaxed structure and formation energy", "method": {"name": "r²SCAN", "program": "our DFT code", "known_error": "On compounds of trivalent lanthanides with 4f in the core in our tests, it missed measured volumes by 1.5% and five formation enthalpies by 0.1 eV per atom on average. Its competing phases and elements may have used one too. Put on one zero, their energies agreed within 0.13 meV per atom in nine of ten, but about one magnetic run in fifty ended in another state."}, "notes": ["A learned potential took the relaxation's first steps, and DFT finished it. No distortion of lower symmetry was looked for, except any that an order of spins or orbitals brings, so the crystal may be unstable against one.", "The hull is built from a list of measured and predicted phases of these elements, in the same method. Most of those were relaxed by a learned potential and then loosely by DFT, which in a few left the potential's cell as it was.", "A label such as Sm1 counts that element's sites, in the structure's order.", "The formation energy is relative to rhombohedral Sm, α-Ga and O₂ molecules.", "Our list of phases has no other structure of this formula, so none was compared.", "Sm is calculated as trivalent, with its 4f electrons held in the core, so their moment and levels are left out. Its PAW file is pslibrary's, regenerated with an added f projector that was set by agreement with VASP.", "Holding 4f in the core leaves false steps in formation energy from one lanthanide to the next. In our tests against measurement, and relative to La₂O₃, the sesquioxides in plain r²SCAN are bound too weakly by 0.4 eV for each Pr, 0.25 for Nd and 0.1 for Sm, and too strongly by up to 0.1 for Tb to Er and 0.2 for Tm. Gd's and Lu's, with 4f in the valence, are 0.15 and 0.2 too weak on that scale. The steps are smaller in alloys. The energy above the hull mostly cancels these steps. A frozen 4f shell overstates the lanthanides' contraction. In our r²SCAN tests against measured cells, insulators' volumes were typically 2% too large with Pr or Nd and 1 to 2% too small with Dy to Tm, against 0.5% too large with Y, La or Lu. Sm's empty 4f level may really lie below the conduction band, and narrow the gap.", "The gap in r²SCAN is usually too narrow, unless a real 4f level lies inside it."], "structure": {"cell": {"a": 9.072, "b": 11.37, "c": 5.527}, "sites": [["Sm", "4a", 0, 0.1034, 0], ["Sm", "8b", 0.1928, 0.3942, 0.0454], ["Ga", "4a", 0, 0.3077, 0.5782], ["O", "4a", 0, 0.2845, 0.2488], ["O", "4a", 0, 0.4591, 0.7121], ["O", "8b", 0.1554, 0.2386, 0.7489], ["O", "8b", 0.1597, 0.0142, 0.2742]], "relaxed_in": "r²SCAN", "before_relaxation": {"source": "a measured one from the Crystallography Open Database", "space_group": "Cmc2_1", "cell": {"a": 9.074, "b": 11.407, "c": 5.518}, "sites": [["Sm", "4a", 0, 0.1045, 0], ["Sm", "8b", 0.1934, 0.3939, 0.0422], ["Ga", "4a", 0, 0.3077, 0.5763], ["O", "4a", 0, 0.288, 0.2533], ["O", "4a", 0, 0.4499, 0.7023], ["O", "8b", 0.1523, 0.2374, 0.7483], ["O", "8b", 0.1618, 0.0173, 0.2793]]}}, "values": {"formation_energy_eV_per_atom": -3.369, "energy_above_hull_meV_per_atom": 0, "band_gap_eV": 4.31, "gap_is_direct": false, "least_direct_gap_eV": 4.47, "density_g_per_cm3": 7.19, "volume_Å3_per_atom": 14.25, "magnetic_order_without_4f_moments": "none", "dimensions_of_bonding": 3, "is_polar": true, "nearest_neighbours_Å": {"Ga–O": 1.84, "Sm–O": 2.26}, "neighbours": {"Sm1 and Sm2": "7 O at 2.26 to 2.64 Å", "Ga": "4 O (1 at 1.84 and 3 at 1.87 Å) [GaO₄ tetrahedron, angles 98 to 121°]", "O1 and O3": "1 Ga at 1.84 to 1.87 Å and 3 Sm at 2.33 to 2.51 Å", "O2": "1 Ga at 1.87 Å and 4 Sm (2 at 2.59 and 2 at 2.64 Å)", "O4": "4 Sm (1 at 2.26, 1 at 2.29 and 2 at 2.33 Å)"}, "shortest_distances_of_other_pairs_Å": {"Sm–Ga": 3.27, "Sm–Sm": 3.5}, "lowest_mixture_of_other_formulas": [{"formula": "Sm2O3", "space_group": "Ia-3", "share_of_atoms": 0.6, "formation_energy_eV_per_atom": -3.729, "structure_is_from": "the Materials Project"}, {"formula": "Sm3Ga5O12", "space_group": "Ia-3d", "share_of_atoms": 0.4, "formation_energy_eV_per_atom": -2.786, "structure_is_from": "the Materials Project"}], "energy_above_that_mixture_meV_per_atom": -17}, "measured": ["Measured at an unlisted temperature: a = 9.074 Å, b = 11.407 Å and c = 5.518 Å (Liu et al., Journal of Solid State Chemistry 177, 1796, 2004; COD 1534055). The relaxed volume is 0.2% smaller. In the measured cell, the relaxed fractional coordinates put every atom within 0.12 Å of its measured place.", "Measured: volume 14.28 Å³/atom (diffraction)."], "notes_on_the_results": {"notes": ["Through its 7 O, Sm1 shares edges with 8 Sm and 1 Ga, and corners with 2 Sm and 1 Ga. Through its 7 O, Sm2 shares a face with 1 Sm, edges with 5 Sm and 1 Ga, and corners with 5 Sm and 3 Ga. Through its 4 O, Ga shares edges with 3 Sm, and corners with 7 Sm.", "The relaxed crystal is itself among the listed phases, one from the Materials Project, and the Materials Project or the COD lists a sample in its space group.", "No moments survive from a start with parallel spins.", "The band gap is indirect, from the zone-boundary point k = (0, 1, 0) to Γ. The least direct gap lies at Γ. Here k is in the reciprocal axes of the conventional cell."]}, "run_times": {"relaxation_and_ground_state": ["The learned potential PET-OMat, first guess at the structure, which DFT may not use (20 atoms): 9 s on 4 vCPUs (AMD EPYC).", "Our DFT code, r²SCAN single point, 2 runs (20 atoms): 17 s (128 k-points) and 26 s (36 k-points, spin-polarised) on 4 vCPUs.", "Our DFT code, r²SCAN relaxation (20 atoms, 36 k-points, 6 steps): 27 s on 4 vCPUs (Intel Xeon 6975P-C).", "Our DFT code, r²SCAN single point with band energies, 2 runs (20 atoms, 36 k-points): 17 s (bands at 8 k-points) and 27 s (bands at 56 k-points) on 4 vCPUs.", "Together these used 8.2 vCPU-minutes."]}}